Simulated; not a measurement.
{"molecule": "AuCl(CNMe)", "what": "The cross section and rate for the ionisation of chloro(methyl isocyanide)gold by electrons, with its polarisability, in the gas", "formula": "C2H3AuClN", "ligands": {"CNMe": "methyl isocyanide"}, "about": "Each species is calculated as one molecule in vacuum, in its lowest form found. Molecules are chosen to fill series, and some have never been made.", "series": ["The ions of MCl(CNMe), in the gas", "The ions of AuClL (L neutral), in the gas"], "method": {"structure": "The lowest form found of the neutral, a singlet, from starts that the learned potential OrbMol-v2 proposed. It was relaxed in ωB97X-D3(BJ), in PySCF.", "cross_section": "The binary-encounter-Bethe (BEB) model of Kim and Rudd (Phys. Rev. A 50, 3954), a formula with no fitted constant, on the binding and kinetic energies of Hartree–Fock orbitals from PySCF 2.15.1. Those are in def2-TZVP. The level with the largest share (95%) of the orbital that ωB97X-D3(BJ)'s ion lacks is moved to ωB97M-V's vertical ionisation energy, as is any that lies above that, and the others keep Hartree–Fock's energies, which are often too deep. The rates depend strongly on those levels, so they're rougher than the peak. It's the total over all the ions that a collision gives, but leaves out excitation followed by autoionisation. Orbitals of like energies are listed together. Atoms beyond Ne have that basis uncontracted, and SBKJC core potentials, after Huo and Kim (Chem. Phys. Lett. 319, 576). Ionisation from those cores is left out.", "on_G₀W₀'s_levels": "The same sum, on ωB97X-D3(BJ)'s orbitals in that basis, with their binding energies from PySCF's G₀W₀ (density-fitted, by analytic continuation), and with no level moved. Each estimates a band of the photoelectron spectrum, without spin–orbit coupling, though beyond about 20 eV a real band often breaks up into satellites. Levels that DFT puts deeper than 40 eV only keep DFT's energies, and are marked so. A level's make-up is Löwdin's, in the free atoms' orbitals.", "dipole_and_polarisability": "ωB97M-V without its VV10 term, in PySCF, with all electrons in x2c-TZVPPall and diffuse functions. The polarisability is the electronic part alone, from the dipole in small static fields."}, "checks_against_measurements": ["On 1 measured peak cross section of a transition metal's compound, BEB on Hartree–Fock's levels is off by 0.30 Å² (2.0%), but that is too few to judge. BEB on G₀W₀'s levels is off by 9.7%.", "The rates, and the cross sections away from the peak, aren't checked.", "On 23 measured first photoelectron bands of transition metals' compounds (mostly closed shells), G₀W₀ is off by a mean of 0.25 eV (2.6%) and at most 0.7 eV, which passes the limit of 5% that was set beforehand. Their deeper levels aren't checked.", "On 16 measured polarisabilities (of hydrides, halides, three metallocenes and OsO4), ωB97M-V is off by a mean of 0.31 Å³ (3.6%), which passes the limit of 6% that was set beforehand, as do its trends. It had no case like this one, so this counts as unchecked."], "vertical_ionisation_energy_eV": {"ωB97M-V": 9.34, "PBE0-D3(BJ)": 9.26, "r²SCAN-D4": 9.22, "B2GP-PLYP-D3(BJ)": 9.35, "CCSD(T)": 9.38}, "Hartree–Fock_orbitals_[binding_eV,kinetic_eV,electrons]": [[10.1, 31.0, 4, "moved to the ionisation energy"], [10.4, 38.3, 2], [12.6, 38.3, 2], [13.1, 69.6, 4], [13.4, 54.3, 4], [15.3, 42.7, 4], [18.8, 29.7, 4], [19.0, 45.4, 2], [21.6, 43.6, 2], [27.2, 15.5, 2], [29.4, 43.9, 2], [36.5, 59.2, 2], [75.9, 67.9, 6], [128.6, 52.3, 2], [308.9, 436.0, 4], [426.2, 601.7, 2]], "BEB_cross_section_Å²": {"10 eV": 0.206, "12 eV": 1.03, "15 eV": 2.69, "20 eV": 5.77, "30 eV": 10.3, "50 eV": 14.2, "70 eV": 15.0, "100 eV": 14.7, "200 eV": 11.9, "500 eV": 7.11, "1000 eV": 4.34}, "its_peak": {"eV": 76, "Å²": 15.1}, "BEB_rate_coefficient_for_Maxwellian_electrons_m³_per_s": {"kT = 2 eV": {"value": 5.1e-16, "with_the_methods'_highest_and_lowest_ionisation_energies": [5e-16, 5.4e-16]}, "kT = 3 eV": {"value": 3.7e-15, "with_the_methods'_highest_and_lowest_ionisation_energies": [3.6e-15, 3.8e-15]}, "kT = 5 eV": {"value": 2.2e-14, "with_the_methods'_highest_and_lowest_ionisation_energies": [2.2e-14, 2.2e-14]}, "kT = 10 eV": {"value": 1.1e-13, "with_the_methods'_highest_and_lowest_ionisation_energies": [1.1e-13, 1.1e-13]}}, "on_G₀W₀'s_levels": {"G₀W₀_levels_[binding_eV,kinetic_eV,electrons,make-up]": [[9.5, 33.1, 4, "81% Cl 3p"], [10.0, 39.2, 2, "37% Au 5d, 34% Au 6s"], [11.2, 68.7, 4, "100% Au 5d"], [11.6, 37.4, 2, "56% Cl 3p"], [12.0, 54.1, 4, "62% Au 5d"], [14.3, 40.8, 4, "42% C 2p, 24% N 2p"], [16.9, 45.5, 2, "38% C 2p, 25% Au 5d"], [17.6, 30.6, 4, "49% C 2p, 25% N 2p"], [19.8, 44.0, 2, "30% C 2p, 20% H 1s"], [23.1, 15.8, 2, "90% Cl 3s"], [26.2, 45.7, 2, "40% C 2s, 37% N 2p"], [31.4, 59.9, 2, "50% N 2s, 25% C 2s"], [67.6, 68.7, 6, "100% Au 5p", "DFT's"], [116.3, 53.8, 2, "98% Au 5s", "DFT's"], [282.7, 435.4, 4, "99% C 1s", "DFT's"], [394.8, 601.1, 2, "99% N 1s", "DFT's"]], "BEB_cross_section_Å²": {"10 eV": 0.154, "12 eV": 1.13, "15 eV": 3.36, "20 eV": 6.93, "30 eV": 12.0, "50 eV": 16.1, "70 eV": 16.9, "100 eV": 16.5, "200 eV": 13.2, "500 eV": 7.84, "1000 eV": 4.77}, "its_peak": {"eV": 74, "Å²": 16.9}, "BEB_rate_coefficient_for_Maxwellian_electrons_m³_per_s": {"kT = 2 eV": 5.8e-16, "kT = 3 eV": 4.4e-15, "kT = 5 eV": 2.6e-14, "kT = 10 eV": 1.3e-13}, "agreement": "Its first level, at 9.48 eV, is within 1% of ωB97M-V's vertical ionisation energy without its spin–orbit shift. Its peak is 13% above that on Hartree–Fock's levels, and its rate at kT = 3 eV is 19% above theirs."}, "in_ωB97M-V": {"dipole_moment_D": 10.21, "mean_polarisability_Å³": 12.2}, "atoms_in_ωB97X-D3(BJ)_Å": "Au 0.000 0.000 0.000; Cl -0.815 -0.543 2.029; C 0.699 0.467 -1.742; N 1.116 0.745 -2.782; C 1.631 1.089 -4.065; H 1.528 0.234 -4.732; H 1.069 1.936 -4.460; H 2.683 1.357 -3.967", "run_times": ["ωB97X-D3(BJ) relaxations of a neutral species, with its vibrations, and its single points in four functionals and with spin–orbit coupling, and its ions at that structure, its Hartree–Fock orbitals and its dipole in small fields, in PySCF (8 atoms): 449 s on 8 vCPUs (Intel Xeon).", "ωB97X-D3(BJ) single points of a neutral and its cation, with the neutral's Hartree–Fock orbitals and G0W0 levels, in PySCF (8 atoms): 94 s on 4 vCPUs (Intel Xeon)."]}